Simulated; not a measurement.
{"formula": "ScRh6SiP3", "space_group": "P-6", "property": "optical response and colour of a metal", "method": {"name": "r²SCAN", "program": "dft", "known_error": "In our tests on 21 metals, its reflectance near 633 nm missed the measured one by 4 percentage points in the median, but by 19 to 28 in copper, TiN and AuAl₂, and in an earlier test by 38 in VN."}, "notes": ["The spectrum is that of independent particles, without local fields or spin–orbit coupling. The free electrons' damping isn't calculated, but taken as 0.1 eV. The transitions between bands are smeared by 0.1 eV, and their lifetimes, which would smooth peaks and dips, are left out.", "A reflectance is a flat surface's at normal incidence, and the colour is that of its mirror reflection in daylight. They and ε are means over polarisations. The film is free-standing and has that mean ε, and the sunlight is AM1.5G. The sphere is far smaller than the wavelength, and a value for a range is a mean over photon energy.", "The lowest plasmon is taken as the first energy at which ε₁ rises through zero with an ε₂ under 2, or under 5 if that zero is sharp. The strongest peak of energy loss can lie far higher. Over 8 eV ε₁ often grazes zero, so the plasmon can be many eV wide, and another zero could have counted. Its energy hasn't been tested against measurement."], "values": {"unscreened_plasma_energy_of_free_electrons_eV": 2.26, "least_unscreened_plasma_energy_over_polarisations_eV": 2.02, "polarisation_of_plasmon_and_onset": "along c", "lowest_plasmon_eV": 21.9, "interband_onset_eV": null, "reflectance_percent": {"450 nm": 47, "550 nm": 52, "633 nm": 49, "650 nm": 50}, "permittivity_at_633_nm": {"ε1": 7.3, "ε2": 20}, "interband_ε2": {"0.5 eV": 60, "0.75 eV": 31, "1 eV": 27, "1.25 eV": 25, "1.5 eV": 25, "2 eV": 20, "3 eV": 16, "5 eV": 9.7}, "colour_CIELAB": {"L*": 77, "a*": -3, "b*": 3, "C*": 4}, "sunlight_absorbed_by_an_opaque_piece_percent": 48, "daylight_through_a_10_nm_film_percent": 21, "width_of_hyperbolic_range_eV": 0.0, "absorption_of_a_small_sphere_in_water_um2_per_um3": {"400 to 700 nm": 12, "700 to 1350 nm": 4.6}, "mean_interband_ε2_from_800_to_2500_nm": 31}, "structure": {"cell": {"a": 6.978, "c": 3.659}, "sites": [["Sc", "1a", 0, 0, 0], ["Rh", "3j", 0.4996, 0.0713, 0], ["Rh", "3k", 0.1745, 0.7853, 0.5], ["Si", "1c", "1/3", "2/3", 0], ["P", "3k", 0.3678, 0.1726, 0.5]], "relaxed_in": "r²SCAN", "starting_structure": "a calculated one, made by putting other elements into a structure from the Materials Project or the Crystallography Open Database and relaxing it with the learned potential PET-OMat"}, "ground_state": {"method": "r²SCAN", "program": "dft", "energy_above_hull_meV_per_atom": 5, "magnetic_order": "none"}, "notes_on_the_results": {"notes": ["The free electrons' plasma energy is 2.26 eV (2.0 across c and 2.7 along c). The plasmon is given for light polarised along c, where the crystal conducts best. That polarisation's ε₁ first rises through zero at 0.35 eV, but with an ε₂ of 84 that is too damped to count as a plasmon. The lowest zero that is sharp, or has little loss, is the plasmon at 21.90 eV.", "For light polarised along c, the ε₂ of the transitions between bands is already over 1 at 0.3 eV, the lowest energy that is looked at, so no onset is given. A clear window, in which it stays under 1 just above the plasmon, is looked for only where the plasmon lies under 5 eV.", "At 633 nm, depending on the polarisation, it reflects 50% across c and 48% along c, a contrast of 2 points.", "The absorption of a small sphere of it in water has no strong, clear peak between 0.5 and 5 eV, but rises to 51 μm² per μm³ by 5 eV. The sphere's plasmon needs ε₁ near −3.5 and a small ε₂.", "From 3.99 eV to 5.05 eV, ε₁ is negative for one polarisation and positive for another, and that is the widest of several such stretches. But to count as hyperbolic it has to be larger in size than ε₂ in both, and no such range is 0.05 eV wide. Within that stretch it comes nearest at 4.60 eV, where ε is −1.5 + 10i across c and 2.3 + 11i along c."]}, "run_times": {"this_property": ["r²SCAN single point with independent-particle optics (11 atoms, 588 k-points, 151 bands, k·p interpolation between the k-points): 2.2 min on 4 vCPUs (AMD EPYC)."]}}